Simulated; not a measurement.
{"formula": "Cr(SO4)2", "space_group": "P1", "property": "electric field gradients and quadrupole couplings", "method": {"name": "r²SCAN+U (U = 1 eV on Cr)", "program": "dft", "known_error": "In our tests on 74 crystals, none a known magnet or with a U, 83 quadrupole couplings lay typically 10% from the measured ones, but small ones can be far off, and in four salts with nearly degenerate d orbitals Fe's Mössbauer splittings were mostly 1.6 to 3 times too large."}, "notes": ["The gradients are for atoms at rest. Vzz is the tensor's principal value of largest size. A coupling is the size of eQVzz/h, for the isotope's tabulated quadrupole moment Q (Stone, IAEA, INDC(NDS)-0833, 2021). A site's number counts its element's sites in the structure's order.", "The gradients are those of the magnetic state, whose order, uneven filling of the orbitals or slight distortion can give a site a gradient or an asymmetry that the structure's symmetry forbids. Where it makes a site's atoms differ, the largest is given. An NQR line leaves out the hyperfine field of that order, which would split it.", "The remaining notes are on the crystal's structure and ground state.", "In our tests on oxides, the gap in r²SCAN with a U missed measured ones by 0.5 eV on average, and was about as often too wide as too narrow.", "r²SCAN+U can choose the wrong magnetic order, or give one to a crystal that really has none.", "With a U, an order of the d orbitals can distort a crystal far more than it really does."], "caution": "Some of these results are doubtful; see the notes after them.", "structure": {"cell": {"a": 8.047, "b": 8.139, "c": 8.737, "alpha": 91.03, "beta": 116.88, "gamma": 119.6}, "sites": [["Cr", "1a", 0, 0, 0], ["Cr", "1a", 0.01, 0.5042, 0.5197], ["Cr", "1a", 0.4212, 0.6998, 0.1294], ["S", "1a", 0.1999, 0.316, 0.8196], ["S", "1a", 0.2258, 0.4033, 0.3225], ["S", "1a", 0.4956, 0.8779, 0.8278], ["S", "1a", 0.4989, 0.0959, 0.3106], ["S", "1a", 0.9229, 0.811, 0.3213], ["S", "1a", 0.9315, 0.6092, 0.8175], ["O", "1a", 0.027, 0.3391, 0.6757], ["O", "1a", 0.0638, 0.986, 0.4722], ["O", "1a", 0.0709, 0.2343, 0.1529], ["O", "1a", 0.077, 0.1112, 0.8253], ["O", "1a", 0.0776, 0.3789, 0.3912], ["O", "1a", 0.1637, 0.7019, 0.9792], ["O", "1a", 0.2755, 0.4397, 1], ["O", "1a", 0.2887, 0.5919, 0.2707], ["O", "1a", 0.3114, 0.0738, 0.1416], ["O", "1a", 0.3254, 0.7108, 0.6526], ["O", "1a", 0.3876, 0.374, 0.8034], ["O", "1a", 0.4196, 0.4097, 0.451], ["O", "1a", 0.4338, 0.0096, 0.8463], ["O", "1a", 0.4518, 0.0471, 0.4481], ["O", "1a", 0.5222, 0.7764, 0.973], ["O", "1a", 0.5636, 0.9669, 0.2595], ["O", "1a", 0.6818, 0.7102, 0.2812], ["O", "1a", 0.6936, 0.3038, 0.3624], ["O", "1a", 0.7128, 0.9704, 0.8389], ["O", "1a", 0.7799, 0.408, 0.7947], ["O", "1a", 0.8634, 0.7428, 0.8358], ["O", "1a", 0.9203, 0.8439, 0.1555], ["O", "1a", 0.9639, 0.6362, 0.6574], ["O", "1a", 0.9696, 0.6557, 0.3502]], "relaxed_in": "r²SCAN+U (U = 1 eV on Cr)", "starting_structure": "a calculated one from the Materials Project"}, "values": {"sites": {"Cr1": {"Vzz_1e21_V_per_m2": -0.65, "asymmetry": 0.62, "isotope": "53Cr", "quadrupole_coupling_size_MHz": 2.34, "highest_NQR_line_MHz": 1.24}, "Cr2": {"Vzz_1e21_V_per_m2": -4.86, "asymmetry": 0.57, "isotope": "53Cr", "quadrupole_coupling_size_MHz": 17.6, "highest_NQR_line_MHz": 9.29}, "Cr3": {"Vzz_1e21_V_per_m2": 4.57, "asymmetry": 0.28, "isotope": "53Cr", "quadrupole_coupling_size_MHz": 16.6, "highest_NQR_line_MHz": 8.39}, "S1": {"Vzz_1e21_V_per_m2": -5.22, "asymmetry": 0.8, "isotope": "33S", "quadrupole_coupling_size_MHz": 8.76, "highest_NQR_line_MHz": 4.82}, "S2": {"Vzz_1e21_V_per_m2": -4.2, "asymmetry": 0.2, "isotope": "33S", "quadrupole_coupling_size_MHz": 7.06, "highest_NQR_line_MHz": 3.55}, "S3": {"Vzz_1e21_V_per_m2": -5.07, "asymmetry": 0.69, "isotope": "33S", "quadrupole_coupling_size_MHz": 8.51, "highest_NQR_line_MHz": 4.58}, "S4": {"Vzz_1e21_V_per_m2": -4.26, "asymmetry": 0.46, "isotope": "33S", "quadrupole_coupling_size_MHz": 7.14, "highest_NQR_line_MHz": 3.7}, "S5": {"Vzz_1e21_V_per_m2": -4.31, "asymmetry": 0.85, "isotope": "33S", "quadrupole_coupling_size_MHz": 7.23, "highest_NQR_line_MHz": 4.03}, "S6": {"Vzz_1e21_V_per_m2": -5.53, "asymmetry": 0.51, "isotope": "33S", "quadrupole_coupling_size_MHz": 9.28, "highest_NQR_line_MHz": 4.83}, "O1": {"Vzz_1e21_V_per_m2": 14.5, "asymmetry": 0.14, "Vzz_axis": "towards a neighbouring S", "isotope": "17O", "quadrupole_coupling_size_MHz": 8.95, "highest_NQR_line_MHz": 2.68}, "O2": {"Vzz_1e21_V_per_m2": 10.5, "asymmetry": 0.51, "Vzz_axis": "towards a neighbouring S", "isotope": "17O", "quadrupole_coupling_size_MHz": 6.48, "highest_NQR_line_MHz": 1.86}, "O3": {"Vzz_1e21_V_per_m2": 13.9, "asymmetry": 0.11, "Vzz_axis": "towards a neighbouring S", "isotope": "17O", "quadrupole_coupling_size_MHz": 8.59, "highest_NQR_line_MHz": 2.57}, "O4": {"Vzz_1e21_V_per_m2": 14.2, "asymmetry": 0.35, "Vzz_axis": "towards a neighbouring S", "isotope": "17O", "quadrupole_coupling_size_MHz": 8.82, "highest_NQR_line_MHz": 2.59}, "O5": {"Vzz_1e21_V_per_m2": 14.2, "asymmetry": 0.28, "Vzz_axis": "towards a neighbouring S", "isotope": "17O", "quadrupole_coupling_size_MHz": 8.78, "highest_NQR_line_MHz": 2.6}, "O6": {"Vzz_1e21_V_per_m2": 14.3, "asymmetry": 0.17, "Vzz_axis": "towards a neighbouring S", "isotope": "17O", "quadrupole_coupling_size_MHz": 8.86, "highest_NQR_line_MHz": 2.64}, "O7": {"Vzz_1e21_V_per_m2": 13.7, "asymmetry": 0.05, "Vzz_axis": "towards a neighbouring S", "isotope": "17O", "quadrupole_coupling_size_MHz": 8.45, "highest_NQR_line_MHz": 2.54}, "O8": {"Vzz_1e21_V_per_m2": 13.5, "asymmetry": 0.28, "Vzz_axis": "towards a neighbouring S", "isotope": "17O", "quadrupole_coupling_size_MHz": 8.33, "highest_NQR_line_MHz": 2.46}, "O9": {"Vzz_1e21_V_per_m2": 14.6, "asymmetry": 0.14, "Vzz_axis": "towards a neighbouring S", "isotope": "17O", "quadrupole_coupling_size_MHz": 9.01, "highest_NQR_line_MHz": 2.69}, "O10": {"Vzz_1e21_V_per_m2": 14.1, "asymmetry": 0.24, "Vzz_axis": "towards a neighbouring S", "isotope": "17O", "quadrupole_coupling_size_MHz": 8.75, "highest_NQR_line_MHz": 2.6}, "O11": {"Vzz_1e21_V_per_m2": 10.7, "asymmetry": 0.41, "Vzz_axis": "towards a neighbouring S", "isotope": "17O", "quadrupole_coupling_size_MHz": 6.64, "highest_NQR_line_MHz": 1.93}, "O12": {"Vzz_1e21_V_per_m2": 10.7, "asymmetry": 0.11, "Vzz_axis": "towards a neighbouring S", "isotope": "17O", "quadrupole_coupling_size_MHz": 6.61, "highest_NQR_line_MHz": 1.98}, "O13": {"Vzz_1e21_V_per_m2": 10.8, "asymmetry": 0.2, "Vzz_axis": "towards a neighbouring S", "isotope": "17O", "quadrupole_coupling_size_MHz": 6.71, "highest_NQR_line_MHz": 2.0}, "O14": {"Vzz_1e21_V_per_m2": 10.9, "asymmetry": 0.26, "Vzz_axis": "towards a neighbouring S", "isotope": "17O", "quadrupole_coupling_size_MHz": 6.72, "highest_NQR_line_MHz": 1.99}, "O15": {"Vzz_1e21_V_per_m2": 13.8, "asymmetry": 0.2, "Vzz_axis": "towards a neighbouring S", "isotope": "17O", "quadrupole_coupling_size_MHz": 8.54, "highest_NQR_line_MHz": 2.54}, "O16": {"Vzz_1e21_V_per_m2": 13.5, "asymmetry": 0.15, "Vzz_axis": "towards a neighbouring S", "isotope": "17O", "quadrupole_coupling_size_MHz": 8.37, "highest_NQR_line_MHz": 2.5}, "O17": {"Vzz_1e21_V_per_m2": 12.9, "asymmetry": 0.16, "Vzz_axis": "towards a neighbouring S", "isotope": "17O", "quadrupole_coupling_size_MHz": 8.0, "highest_NQR_line_MHz": 2.39}, "O18": {"Vzz_1e21_V_per_m2": 14.6, "asymmetry": 0.09, "Vzz_axis": "towards a neighbouring S", "isotope": "17O", "quadrupole_coupling_size_MHz": 9.05, "highest_NQR_line_MHz": 2.71}, "O19": {"Vzz_1e21_V_per_m2": 14.1, "asymmetry": 0.33, "Vzz_axis": "towards a neighbouring S", "isotope": "17O", "quadrupole_coupling_size_MHz": 8.74, "highest_NQR_line_MHz": 2.57}, "O20": {"Vzz_1e21_V_per_m2": 10.9, "asymmetry": 0.29, "Vzz_axis": "towards a neighbouring S", "isotope": "17O", "quadrupole_coupling_size_MHz": 6.73, "highest_NQR_line_MHz": 1.99}, "O21": {"Vzz_1e21_V_per_m2": 14.3, "asymmetry": 0.3, "Vzz_axis": "towards a neighbouring S", "isotope": "17O", "quadrupole_coupling_size_MHz": 8.85, "highest_NQR_line_MHz": 2.61}, "O22": {"Vzz_1e21_V_per_m2": 14.9, "asymmetry": 0.12, "Vzz_axis": "towards a neighbouring S", "isotope": "17O", "quadrupole_coupling_size_MHz": 9.24, "highest_NQR_line_MHz": 2.76}, "O23": {"Vzz_1e21_V_per_m2": 13.3, "asymmetry": 0.26, "Vzz_axis": "towards a neighbouring S", "isotope": "17O", "quadrupole_coupling_size_MHz": 8.24, "highest_NQR_line_MHz": 2.44}, "O24": {"Vzz_1e21_V_per_m2": 14.4, "asymmetry": 0.12, "Vzz_axis": "towards a neighbouring S", "isotope": "17O", "quadrupole_coupling_size_MHz": 8.9, "highest_NQR_line_MHz": 2.66}}}, "ground_state": {"method": "r²SCAN+U", "program": "dft", "energy_above_hull_meV_per_atom": 79, "magnetic_order": "ferromagnetic"}, "notes_on_the_results": {"notes": ["By Löwdin's projections, O18's p orbital along the axis of Vzz holds 1.44 electrons, and the two across it 1.76 each on average; O22's p orbital along the axis of Vzz holds 1.45 electrons, and the two across it 1.78 each on average; O9's p orbital along the axis of Vzz holds 1.45 electrons, and the two across it 1.77 each on average. These counts move charge from anions to cations, so they compare only between sites with like neighbours, and to about 0.03 electron. In our tests such counts followed large changes of a gradient, but not always those of about 10%.", "Where the asymmetry is near 1, Vzz's sign and axis say little.", "The remaining notes are on the crystal's structure and ground state.", "The crystal's relaxation began in space group R3 with 33 atoms in the primitive cell, and didn't keep that symmetry.", "The electrons with a U may settle in several states, and this is the lowest that a search found in this cell."]}, "run_times": {"this_property": ["r²SCAN+U single point with electric field gradients (33 atoms, 120 k-points, spin-polarised): 2.5 min on 16 vCPUs (AMD EPYC).", "r²SCAN+U single point (33 atoms, 120 k-points, spin-polarised): 2.9 min on 16 vCPUs (AMD EPYC).", "Together these used 86 vCPU-minutes."]}}